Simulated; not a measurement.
{"material": "amorphous As₂₂Si₁₆Se₆₂", "family": "selector and phase-change alloys", "design": {"base": "Se", "second": "Si", "second_percent": 16, "third": "As", "third_percent": 22, "fourth": null, "fourth_percent": 0}, "nominal_atomic_percent": {"As": 22.0, "Se": 62.0, "Si": 16.0}, "method": "One cell of this glass, which learned potentials quenched from the melt and DFT then relaxed. One cell's values scatter about the glass's. The melts were cooled under a load, which was chosen to bring six trial glasses near their measured densities. So fast a quench leaves more disorder than a real glass has, and the composition may really crystallise or unmix. VASP then calculated the cells in r²SCAN+rVV10 at one k-point, without spin. A cell counts as relaxed if no force is over 0.15 eV/Å. A learned potential proposes how the ions follow a strain or a field, and directions in which it slides are pinned. That can leave one cell's modulus a fifth too high. The moduli are Voigt's averages, an upper bound. Neighbours are counted within 0.4 Å of the sum of their covalent radii but not across four-membered rings, and their means are over the atoms. The mean bond length averages each kind of bond's median. The formation energy is from the elements' crystals and molecules, whose runs had their own cutoff and k-meshes, with no correction. The electrons' responses are plain r²SCAN's. The spectrum is of independent electrons on a finer mesh, with the empty bands raised by HSE06's shift. Tauc's line is fitted where α is 100,000 to 400,000 per cm. The index is at 1550 nm, from that spectrum alone. The index leaves out the defects' absorption, below the Tauc gap or under 0.25 eV in r²SCAN. A nearly gapless cell's index can be a fifth from the others'.", "check_against_measurements": {"summary": "Against measurements on chalcogenide films and glasses, this method's mean error, and its root-mean-square error in a change, were: density 3% low and 4% (32 cases, and 1 with no value); Young's modulus 14% low and 20% (32 cases); index 7% high and 11% (18 cases); dielectric constant κ 4% high and 24% (8 cases, and 2 with no value); Tauc gap 22% low and 29% (27 cases). Over amorphous materials of all sorts, they were 1% high and 2% for 50 bond lengths, and 1% high and 13% for 53 coordination numbers. Between like materials the Tauc gap did no better than predicting no change. There were too few cases to judge dielectric constant κ. No formation energy or thermal conductivity was compared.", "properties": {"density": {"bar": "met", "least_change_taken_as_resolved": "10%"}, "Young's modulus": {"bar": "missed, with an error in a change of 20%, against a bar of 13% and 44% for predicting no change", "least_change_taken_as_resolved": "22%"}, "refractive index": {"bar": "missed, with an error in a change of 11%, against a bar of 3.5% and 22% for predicting no change", "least_change_taken_as_resolved": "13%"}, "mean bond length": {"bar": "missed, with an error in a change of 2.7% among films, against a bar of 2% and 22% for predicting no change", "least_change_taken_as_resolved": "4%"}, "mean coordination number": {"bar": "missed, with an error in a change of 13% (15% among films), against a bar of 10% and 69% for predicting no change", "least_change_taken_as_resolved": "17%"}}, "failed": {"Tauc gap, between like materials": "an error in a change of 29%, against a bar of 9% and 24% for predicting no change"}}, "atoms_in_the_cell": {"As": 22, "Se": 62, "Si": 16}, "density_g_per_cm3": 3.976, "youngs_modulus_gpa": 15.491, "mean_coordination": 2.56, "mean_bond_length_angstrom": 2.362, "formation_energy_ev_per_atom": -0.23, "bulk_modulus_gpa": 12.187, "shear_modulus_gpa": 6.013, "failures": [], "structure_from_the_learned_potential": {"cubic_cell_side_angstrom": 14.308, "positions_angstrom": {"As": [[1.229, 0.774, 12.847], [11.54, 2.505, 2.257], [6.647, 10.821, 13.995], [8.503, 1.391, 0.09], [0.405, 4.818, 3.767], [3.653, 9.783, 1.905], [8.722, 5.021, 4.85], [3.254, 1.734, 3.782], [9.426, 11.485, 4.8], [12.017, 2.461, 12.957], [9.949, 8.19, 7.706], [12.746, 2.805, 6.356], [3.232, 3.724, 12.646], [13.946, 2.882, 9.822], [6.506, 3.714, 13.26], [10.433, 2.168, 9.485], [7.259, 5.735, 12.004], [1.096, 8.082, 3.574], [3.458, 7.906, 7.59], [10.129, 11.242, 2.423], [8.488, 8.712, 12.751], [2.318, 8.219, 9.803]], "Se": [[11.793, 4.068, 0.43], [5.505, 1.748, 2.868], [8.349, 9.332, 5.09], [7.601, 12.984, 4.285], [10.874, 6.76, 9.474], [3.32, 2.271, 8.724], [12.482, 4.416, 4.551], [7.991, 10.159, 1.802], [12.311, 4.111, 11.191], [0.262, 12.389, 7.537], [1.637, 13.961, 10.726], [0.795, 12.793, 3.728], [5.35, 9.429, 7.988], [8.105, 8.965, 10.397], [11.062, 11.661, 9.741], [1.357, 13.143, 14.285], [1.605, 5.916, 10.214], [13.162, 7.204, 12.582], [4.99, 10.83, 11.38], [5.544, 0.119, 10.938], [3.355, 7.593, 2.799], [13.097, 10.058, 5.463], [9.967, 3.606, 7.522], [0.035, 10.676, 11.543], [11.26, 9.17, 2.628], [6.484, 1.892, 6.641], [8.837, 2.716, 4.041], [14.159, 8.611, 8.737], [14.059, 6.544, 2.217], [13.709, 1.448, 2.016], [9.294, 6.335, 2.888], [7.4, 11.904, 8.542], [1.078, 6.512, 5.38], [3.859, 12.73, 8.344], [8.672, 12.822, 12.023], [13.865, 4.32, 7.868], [7.882, 4.237, 10.211], [6.312, 5.058, 4.641], [9.691, 2.089, 12.41], [10.243, 0.572, 1.443], [0.461, 1.628, 5.689], [5.343, 8.922, 0.387], [5.742, 12.778, 0.871], [2.387, 9.619, 6.224], [9.049, 0.434, 8.529], [1.106, 4.389, 13.572], [4.612, 4.809, 14.279], [12.078, 13.102, 13.225], [11.962, 13.709, 4.936], [3.483, 0.056, 5.523], [7.971, 6.8, 7.507], [4.656, 7.175, 10.722], [2.18, 8.036, 13.268], [10.679, 9.715, 13.085], [11.295, 7.211, 5.941], [3.421, 3.585, 5.347], [7.887, 3.601, 0.9], [12.556, 1.058, 9.095], [3.304, 1.554, 13.738], [4.876, 10.651, 3.838], [9.273, 6.46, 13.129], [13.932, 10.182, 0.694]], "Si": [[13.85, 0.377, 4.026], [4.215, 1.885, 6.652], [13.674, 12.242, 5.446], [5.794, 8.98, 10.184], [6.617, 2.815, 4.545], [6.498, 11.731, 2.742], [13.986, 11.865, 13.445], [0.955, 6.317, 12.366], [5.574, 12.431, 9.826], [9.107, 12.85, 9.768], [10.044, 8.022, 4.207], [3.589, 0.231, 9.722], [10.69, 11.724, 12.003], [0.138, 9.005, 13.111], [0.339, 10.088, 7.185], [9.215, 5.38, 8.781]]}}, "structure_relaxed_by_dft": {"cubic_cell_side_angstrom": 14.295, "positions_angstrom": {"As": [[1.203, 0.783, 13.108], [11.464, 2.476, 2.209], [6.675, 10.748, 13.85], [8.371, 1.473, 0.051], [0.391, 4.844, 3.699], [3.766, 9.691, 1.804], [8.698, 4.993, 4.841], [3.229, 1.546, 3.834], [9.449, 11.516, 4.742], [11.889, 2.502, 12.916], [9.947, 8.278, 7.619], [12.647, 2.815, 6.282], [3.267, 3.703, 12.672], [13.874, 2.985, 9.768], [6.517, 3.859, 13.293], [10.369, 2.277, 9.481], [7.32, 5.878, 12.038], [1.128, 8.107, 3.537], [3.553, 7.913, 7.541], [10.196, 11.267, 2.373], [8.586, 8.684, 12.726], [2.325, 8.143, 9.719]], "Se": [[11.78, 4.082, 0.438], [5.476, 1.599, 2.907], [8.371, 9.357, 5.058], [7.613, 12.982, 4.171], [10.849, 6.802, 9.384], [3.322, 2.232, 8.777], [12.436, 4.439, 4.466], [8.096, 10.161, 1.712], [12.224, 4.187, 11.179], [0.263, 12.356, 7.583], [1.4, 14.29, 10.801], [0.774, 12.781, 3.743], [5.323, 9.539, 8.046], [8.137, 8.962, 10.378], [11.038, 11.727, 9.8], [1.527, 13.033, 0.048], [1.654, 5.814, 10.112], [13.209, 7.206, 12.447], [4.949, 10.707, 11.501], [5.343, 0.039, 11.211], [3.375, 7.535, 2.751], [13.114, 10.037, 5.463], [9.804, 3.632, 7.475], [0.195, 10.702, 11.514], [11.316, 9.18, 2.605], [6.482, 1.791, 6.679], [8.827, 2.654, 4.044], [14.192, 8.558, 8.726], [14.011, 6.592, 2.186], [13.587, 1.299, 1.94], [9.223, 6.351, 2.871], [7.332, 11.979, 8.702], [1.1, 6.522, 5.327], [3.741, 12.663, 8.556], [8.754, 12.889, 12.179], [13.749, 4.369, 7.771], [7.802, 4.386, 10.184], [6.275, 4.945, 4.662], [9.537, 2.29, 12.372], [10.176, 0.59, 1.287], [0.399, 1.671, 5.619], [5.496, 8.779, 0.373], [5.665, 12.65, 0.759], [2.409, 9.591, 6.166], [8.951, 0.491, 8.657], [1.075, 4.323, 13.45], [4.588, 4.917, 14.269], [12.23, 13.08, 13.269], [11.925, 13.682, 4.976], [3.43, 14.236, 5.649], [7.952, 6.9, 7.399], [4.727, 7.047, 10.569], [2.27, 7.932, 13.159], [10.754, 9.736, 13.113], [11.278, 7.202, 5.898], [3.413, 3.45, 5.348], [7.825, 3.655, 0.988], [12.476, 1.144, 9.06], [3.3, 1.589, 13.886], [4.969, 10.538, 3.761], [9.427, 6.429, 13.056], [14.039, 10.07, 0.66]], "Si": [[13.784, 0.354, 3.996], [4.216, 1.791, 6.713], [13.661, 12.23, 5.487], [5.823, 8.926, 10.203], [6.604, 2.699, 4.57], [6.535, 11.679, 2.638], [14.118, 11.807, 13.465], [0.99, 6.26, 12.251], [5.487, 12.397, 10.003], [9.079, 12.913, 9.901], [10.049, 8.031, 4.157], [3.471, 0.228, 9.871], [10.751, 11.757, 12.072], [0.251, 8.965, 13.016], [0.375, 10.061, 7.179], [9.15, 5.466, 8.711]]}}, "run_times": ["melt and quench on a learned NEP in LAMMPS, and an anneal on PET-MAD-S 1.6, 6 runs (100 atoms): 1,265 to 1,432 s each on 4 vCPUs (AMD EPYC).", "r²SCAN+rVV10 relaxation in VASP, 6 runs (100 atoms): 273 to 2,857 s each on 16 vCPUs (AMD EPYC, Intel Xeon).", "r²SCAN response to a field in VASP, 3 runs (100 atoms): 1,669 to 1,884 s each on 16 vCPUs (AMD EPYC).", "r²SCAN+rVV10 force constants in VASP, 3 runs (100 atoms): 470 to 901 s each on 16 vCPUs (AMD EPYC, Intel Xeon).", "r²SCAN+rVV10 elastic constants in VASP, 6 runs (100 atoms): 766 to 1,666 s each on 16 vCPUs (AMD EPYC, Intel Xeon).", "HSE06 levels in VASP, 4 runs (100 atoms): 201 to 1,102 s each on 16 vCPUs (AMD EPYC, Intel Xeon).", "r²SCAN optical spectrum in VASP, 4 runs (100 atoms): 432 to 964 s each on 16 vCPUs (AMD EPYC, Intel Xeon).", "r²SCAN response to a field in VASP, with no result: 131 s on 16 vCPUs (AMD EPYC)."]}